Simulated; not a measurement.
{"formula": "Y3RhIr2ZnIn2", "space_group": "Amm2", "property": "orbital make-up of the electronic states", "method": {"name": "r²SCAN, with Löwdin's projections of the states", "program": "our DFT code", "known_error": "In our tests on 61 crystals, our DFT code and VASP agreed within 0.05 eV on a centre and 1 point on a share nine times in ten, but another choice of orbitals often changes a share by 10 to 60% of itself, and typically moves a centre by 0.1 eV, or by 0.3 for an early metal's d and 0.7 for a metal's p."}, "notes": ["Our DFT code projects the states on free atoms' orbitals, made orthogonal by Löwdin's method, and our own script averages over energy, so counts and shares are approximate.", "A shell's centre is the mean energy of the middle 80% of its filled states, over all its element's atoms, and its marks are the means around their 10% and 90% points. Its count includes its share of the bonds, so a formally empty shell has one too.", "In our tests against measurement (in arXiv:1505.05245 and arXiv:2007.11150), r²SCAN put the d states of Zn and Cd 1.6 to 3.2 eV too high.", "Energies are from the Fermi level, and states are counted down to −12 eV, or −17 for Y 4d, Zn 3d, In 5s and In 5p. A shell may have gaps between its marks, so its centre is a mean and needn't be a level. Weight in a distant band can pull a mark far out, and the centre too.", "Densities of states are of both spins, and are converged to about 5%, except beside narrow peaks and in dips. Those at the Fermi level are averaged over about 0.1 eV, so beside a steep edge they take in its tail.", "The rest of the states lies in shells that aren't named, such as most elements' outer s, or in no orbital, as between the atoms. Most metals' empty p shells aren't projected on, so their neighbours' counts and shares take in part of that weight.", "The d shell of Y is wide enough to take in part of the neighbours' states, so its weight in the filled states and at the Fermi level can be too high.", "These states are calculated without spin–orbit coupling, which would split In 5p and Ir 5d."], "values": {"filled_shells": {"Y 4d": {"electrons_per_atom": 2.1, "centre_eV": -2.62, "lower_mark_eV": -5.4, "upper_mark_eV": -0.5}, "Rh 4d": {"electrons_per_atom": 8.6, "centre_eV": -2.27, "lower_mark_eV": -3.8, "upper_mark_eV": -1.2}, "Ir 5d": {"electrons_per_atom": 8.2, "centre_eV": -2.39, "lower_mark_eV": -3.5, "upper_mark_eV": -1.3}, "Zn 3d": {"electrons_per_atom": 9.9, "centre_eV": -7.11, "lower_mark_eV": -7.2, "upper_mark_eV": -7.0}, "In 5s": {"electrons_per_atom": 1.2, "centre_eV": -6.16, "lower_mark_eV": -7.9, "upper_mark_eV": -1.9}, "In 5p": {"electrons_per_atom": 2.1, "centre_eV": -2.96, "lower_mark_eV": -5.7, "upper_mark_eV": -0.4}}, "states_at_the_fermi_level_per_eV_per_atom": 0.66, "mean_states_per_eV_per_atom_in_ranges_from_the_fermi_level": {"−1.5 to 0 eV": 0.54, "−0.3 to 0 eV": 0.54, "0 to 0.3 eV": 0.68, "0 to 1.5 eV": 0.55}, "shares_at_the_fermi_level_percent": {"Y 4d": 35, "In 5p": 24, "Ir 5d": 15, "Rh 4d": 9, "In 5s": 2, "the rest": 15}, "states_at_the_fermi_level_per_eV_per_atom_of_its_element": {"Y 4d": 0.7, "Rh 4d": 0.52, "Ir 5d": 0.44, "Zn 3d": 0.011, "In 5s": 0.046, "In 5p": 0.72}}, "structure": {"cell": {"a": 3.882, "b": 12.789, "c": 7.395}, "sites": [["Y", "2a", 0, 0, 0], ["Y", "4d", 0, 0.2005, 0.3712], ["Rh", "2a", 0, 0, 0.5623], ["Ir", "4e", 0.5, 0.1654, 0.0792], ["Zn", "2b", 0.5, 0, 0.3196], ["In", "4e", 0.5, 0.1248, 0.7044]], "relaxed_in": "r²SCAN", "starting_structure": "a calculated one from the Open Quantum Materials Database"}, "ground_state": {"method": "r²SCAN", "program": "our DFT code", "energy_above_hull_meV_per_atom": 19, "magnetic_order": "none"}, "notes_on_the_results": {"notes": ["Within 1.5 eV of the Fermi level the density of states, per eV and atom and averaged over about 0.1 eV, is highest (0.96) at −1.30 eV. Within 1.5 eV of the Fermi level it is lowest (0.32) at −0.70 eV."]}, "run_times": {"this_property": ["Our DFT code, r²SCAN single point with density of states (9 atoms, 324 k-points, 1,700-point k-mesh for the density of states): 44 s on 16 vCPUs (AMD EPYC)."]}}